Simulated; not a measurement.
{"formula": "Co2VSn", "space_group": "Fm-3m", "property": "phonon spectrum", "method": {"name": "harmonic phonons by finite displacements in r²SCAN", "program": "The DFT code for the forces and phonopy 4.13 for the interpolation, with our own scripts for the force constants and sums", "known_error": "Our tests against measurement had no spectrum whose electrons changed their state."}, "notes": ["The values leave out spin–orbit coupling.", "The remaining notes are on the crystal's structure and ground state.", "r²SCAN can give a metal moments that are too large, or that the real one lacks, and can choose the wrong order."], "caution": "Some of these results are doubtful; see the notes after them.", "values": {"has_imaginary_modes": null, "highest_frequency_cm-1": null, "mean_frequency_cm-1": null, "zero_point_energy_meV_per_atom": null, "vibrational_entropy_J_per_K_mol_atoms": null, "isochoric_heat_capacity_J_per_K_mol_atoms": null}, "structure": {"cell": {"a": 5.975}, "sites": [["Co", "8c", 0.25, 0.25, 0.25], ["V", "4a", 0, 0, 0], ["Sn", "4b", 0.5, 0.5, 0.5]], "relaxed_in": "r²SCAN", "starting_structure": "a measured one from the Crystallography Open Database"}, "ground_state": {"method": "r²SCAN", "program": "dft", "energy_above_hull_meV_per_atom": 0, "magnetic_order": "ferromagnetic"}, "notes_on_the_results": {"notes": ["The spectrum isn't settled, since shifts of the atoms by about 0.003 Å changed the energy or the moments by more than harmonic forces allow.", "So the following numbers, which the forces give all the same, don't count as values. They may be far off, and show neither that the crystal is stable nor that it would distort. They were found by frozen waves at 6 distinct wavevectors, interpolated by phonopy from a superlattice that is at least 11 Å across. The lowest mode is 544i cm⁻¹ at W.", "At Γ the optical modes are at 205 (×3), 215 (×3) and 229 (×3) cm⁻¹. The whole spectrum's top is 275 cm⁻¹.", "On the zone's boundary, where a wave doubles the cell, the lowest mode at each point is 407i cm⁻¹ at X and 150i cm⁻¹ at L.", "With every imaginary mode, which is 12.5% of all, taken as a real one of the same size, the sums over the zone give a mean frequency of 197 cm⁻¹, a zero-point energy of 36.6 meV per atom, and at 298 K an entropy of 29.4 and a heat capacity of 23.0 J/(K·mol of atoms)."]}, "run_times": {"this_property": ["r²SCAN single point (4 atoms, 3,456 k-points, spin-polarised): 20 s on 4 vCPUs (AMD EPYC).", "r²SCAN single point, 11 runs (spin-polarised): from 93 s (4 atoms, 3,456 k-points) to 14 min (16 atoms, 864 k-points) on 16 vCPUs (AMD EPYC), summing to 79 min.", "phonopy, phonon spectrum and thermal properties from given force constants (4 atoms): 2 s on 4 vCPUs (Intel Xeon).", "Together these used 21 vCPU-hours."]}}